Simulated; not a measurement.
{"formula": "Ni5Ir4", "space_group": "I4/mmm", "property": "magnetic moments under pressure", "method": {"name": "r²SCAN, from cells of slightly less and more volume with the shape and atoms relaxed, at 0 K", "program": "dft", "known_error": "In our tests of r²SCAN on three strongly magnetic metals, the net moment's fall with pressure was within 12% of the measured one in two of them, but three times too small in YFe₂, and in 29 crystals whose d ln m/d ln V was 1 or more, another meta-GGA found no magnetic order in half, and typically differed by a factor of two in the rest."}, "notes": ["The values leave out spin–orbit coupling.", "The remaining notes are on the crystal's structure and ground state.", "r²SCAN can give a metal moments that are too large, or that the real one lacks, and can choose the wrong order."], "structure": {"cell": {"a": 7.806, "c": 3.644}, "sites": [["Ni", "2a", 0, 0, 0], ["Ni", "8i", 0.3358, 0, 0], ["Ir", "8h", 0.334, 0.334, 0]], "relaxed_in": "r²SCAN", "starting_structure": "a calculated one from the Alexandria database"}, "values": {"log_moment_slope_with_log_volume": 3.34, "hydrostatic_bulk_modulus_GPa": 273}, "ground_state": {"method": "r²SCAN", "program": "dft", "energy_above_hull_meV_per_atom": 34, "magnetic_order": "ferromagnetic"}, "notes_on_the_results": {"notes": ["With 2% less and more volume (steps of 0.02 in ln V), and the shape and atoms relaxed, in the same magnetic order, the pressure changes by +5.75 and −5.18 GPa, which is a bulk modulus of 273 GPa. Each 1% of volume changes a by 0.30% and c by 0.41%.", "The integral of the spin density's size, which is 0.53 μB per atom, changes by −6.54% when squeezed and by +6.82% when stretched, so d ln m/d ln V is 3.34. The net moment changes by −0.259 and +0.270 μB per formula unit."]}, "run_times": {"this_property": ["r²SCAN relaxation in a fixed cell, 7 runs (9 atoms, 1,029 k-points, spin-polarised): from 24 s (2 steps) to 31 s (3 steps) on 16 vCPUs (AMD EPYC), summing to 3.1 min."]}}